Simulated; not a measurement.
{"formula": "Na4OsN3", "space_group": "Cc", "property": "band gap", "method": {"name": "HSE06, without phonons or spin–orbit coupling", "program": "dft", "known_error": "We have no test on such magnets, and in our tests on 44 magnetic insulators of 3d metals HSE06 missed the measured gap by 0.7 eV on average."}, "notes": ["In our tests on eight semiconductors of Ru or Ir, HSE06's gaps were 0.3 eV wider than measured on average, and r²SCAN's were the nearer in six.", "HSE06's band edges were sought on its k-mesh, at points where the ground state's bands lie at or near their edges, and where its own levels pointed to a narrower gap. So a place that symmetry doesn't fix is usually taken from those bands, and is only rough.", "Spin–orbit coupling, which is left out, may change this gap.", "An atomic sphere holds only a third to three quarters of a 4d or 5d ion's spin.", "Coordinates of k are in the reciprocal axes of the conventional cell.", "The remaining notes are on the crystal's structure and ground state.", "r²SCAN can choose the wrong magnetic order, or give one to a crystal that really has none."], "values": {"band_gap_eV": 1.75, "gap_type": "indirect", "valence_top_at": "zone-boundary point k = (0.5, 0.5, 0)", "conduction_bottom_at": "near k = (0, 0.23, 0.5)", "least_direct_gap_eV": 1.79, "least_direct_gap_at": "near k = (0, 0.35, 0.5)", "band_gap_with_spin_orbit_eV": null, "sizes_of_the_largest_moments_within_atomic_spheres_μB": {"N": 0.27, "Os": 0.26}}, "structure": {"cell": {"a": 10.872, "b": 5.966, "c": 8.691, "beta": 114.33}, "sites": [["Na", "4a", 0, 0.1541, 0], ["Na", "4a", 0.0754, 0.3072, 0.6764], ["Na", "4a", 0.1909, 0.1659, 0.4051], ["Na", "4a", 0.2767, 0.3282, 0.0672], ["Os", "4a", 0.4051, 0.156, 0.7871], ["N", "4a", 0.0606, 0.5003, 0.9151], ["N", "4a", 0.2472, 0.0143, 0.6935], ["N", "4a", 0.446, 0.4316, 0.7409]], "relaxed_in": "r²SCAN", "starting_structure": "a guess, made by putting other elements into another crystal's structure, and relaxing or resizing it with learned potentials"}, "ground_state": {"method": "r²SCAN", "program": "dft", "energy_above_hull_meV_per_atom": 12, "band_gap_eV": 0.71, "band_gap_with_spin_orbit_eV": 0.7, "magnetic_order": "antiferromagnetic"}, "notes_on_the_results": {"notes": ["HSE06 with spin–orbit coupling isn't set up here for magnets. The change that the coupling makes in r²SCAN would leave a gap of 1.75 eV, but what it does to this partly filled shell there needn't hold in HSE06."]}, "run_times": {"this_property": ["HSE06 single point with band energies (16 atoms, 30 k-points, bands at 6 k-points, spin-polarised): 72 s on 16 vCPUs (Intel Xeon)."]}}